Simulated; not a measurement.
{"formula": "LaMgCo", "space_group": "Cmcm", "property": "plasma frequency and Fermi velocity", "method": {"name": "r²SCAN", "program": "The DFT code and BoltzTraP2 26.3.1", "known_error": "In our tests on 28 metals, its plasma frequencies missed the measured ones by 13% in the median and were mostly too high, most of all in the magnets Fe and FeSn, at 1.7 and 2.6 times the measured."}, "notes": ["BoltzTraP2 interpolated the bands from 528 irreducible k-points. The sums over the Fermi surface are at 300 K, without spin–orbit coupling. The plasma frequency is Drude's, unscreened. All electrons are taken to have one mean free path λ, which isn't calculated. Correlations that make electrons heavier are left out.", "These are the figures of the magnetic order that is given, and can change much with that order.", "The remaining notes are on the crystal's structure and ground state.", "r²SCAN puts the magnetic metals Cr, Fe and Co too low in energy beside many of their compounds, so one that has been made can seem unstable, most of all where that element is among its competing phases.", "r²SCAN can give a metal moments that are too large, or that the real one lacks, and can choose the wrong order."], "values": {"plasma_frequency_eV": 2.62, "rms_fermi_velocity_1e5_m_per_s": 3.86, "resistivity_times_mean_free_path_1e-16_ohm_m2": 30.2, "lowest_plasma_frequency_eV": 1.69, "highest_plasma_frequency_eV": 3.01, "resistivity_times_mean_free_path_along_best_axis_1e-16_ohm_m2": 23.0, "resistivity_times_mean_free_path_along_worst_axis_1e-16_ohm_m2": 56.6}, "structure": {"cell": {"a": 4.186, "b": 17.817, "c": 3.924}, "sites": [["La", "4c", 0, 0.0928, 0.25], ["Mg", "4c", 0, 0.2942, 0.25], ["Co", "4c", 0, 0.4686, 0.25]], "relaxed_in": "r²SCAN", "starting_structure": "a calculated one from the Alexandria database"}, "ground_state": {"method": "r²SCAN", "program": "dft", "energy_above_hull_meV_per_atom": 77, "magnetic_order": "antiferromagnetic"}, "notes_on_the_results": {"notes": ["The plasma frequency is 3.01 eV along a, 2.95 along c and 1.69 along b, with a root mean square of 2.62. On their own k-mesh, these sums have 0.43 states per eV and atom at the Fermi level.", "The resistivity times λ is 23.0 × 10⁻¹⁶ Ω m² along c, 26.1 along a and 56.6 along b, with a harmonic mean of 30.2."]}, "run_times": {"this_property": ["r²SCAN single point with band energies, 5 runs (12 atoms, 320 k-points, spin-polarised): from 40 s (bands at 72 k-points) to 82 s (bands at 320 k-points) on 16 vCPUs (AMD EPYC), summing to 4.9 min.", "BoltzTraP2, band interpolation and Boltzmann transport, 3 runs (12 atoms, 14 bands): from 3 s (72 irreducible k-points) to 5 s (528 irreducible k-points) on 4 vCPUs (AMD EPYC), summing to 12 s.", "Together these used 79 vCPU-minutes."]}}